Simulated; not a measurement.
{"formula": "VCoGa5", "space_group": "P4/mmm", "property": "magnetocrystalline anisotropy and orbital moments", "method": {"name": "r²SCAN with spin–orbit coupling, in the projected form, by second variation, summed by tetrahedra", "program": "dft", "known_error": "On 20 ferromagnetic metals in our tests, given their measured structures and orders, it had the measured easy direction for 16 and the anisotropy constant within a factor of two for 10, but another order can reverse its sign. r²SCAN has no unique form for spins that can tilt. On 60 random magnets with small cells, in the DFT code but with smearing, older PAW data and coarser k-meshes, the spin–orbit part in its multicollinear form, which we trust less, differed from the projected form's by a median of 21%, and had the other sign for 6. In the projected form, second variation came within 10% of self-consistent runs for 56 of the 58 of those that had both."}, "notes": ["The anisotropy is for 0 K, and includes the dipolar energy. We haven't tested the orbital moments against measurements.", "The remaining notes are on the crystal's structure and ground state.", "r²SCAN puts the magnetic metals Cr, Fe and Co too low in energy beside many of their compounds, so one that has been made can seem unstable, most of all where that element is among its competing phases.", "r²SCAN can give a metal moments that are too large, or that the real one lacks, and can choose the wrong order."], "structure": {"cell": {"a": 4.062, "c": 6.241}, "sites": [["V", "1a", 0, 0, 0], ["Co", "1b", 0, 0, 0.5], ["Ga", "1c", 0.5, 0.5, 0], ["Ga", "4i", 0, 0.5, 0.2928]], "relaxed_in": "r²SCAN", "starting_structure": "a calculated one from the Alexandria database"}, "values": {"anisotropy_constant_MJ_per_m3": -0.094, "anisotropy_energy_meV_per_magnetic_atom": -0.061, "easy_plane_at_right_angles_to": "c", "direction_is_clear_of_the_k_point_error": true, "orbital_moments_μB": {"spins along c": {"V": -0.017}, "spins along a": {"V": -0.023}}}, "ground_state": {"method": "r²SCAN", "program": "dft", "energy_above_hull_meV_per_atom": 77, "magnetic_order": "antiferromagnetic"}, "notes_on_the_results": {"notes": ["In the calculated order, spins are parallel out to 5.74 Å, and opposed in all of the V–V pairs at 6.24 Å and in all at 7.45 Å. The real crystal's pattern can be another.", "Spin–orbit coupling is added to the collinear state by second variation. In r²SCAN the spin moments within atomic spheres are V ±1.84 μB.", "The spins lie in the plane at right angles to c. Along c they cost 0.061 meV per magnetic atom more, so K = −0.094 MJ/m³, to within about 0.011 from the k-points and how they are summed.", "In meV per magnetic atom, the energy along a less that along c is made of −0.0323 from spin–orbit coupling in second variation with smearing, −0.0068 from removing the smearing and −0.0216 from the dipolar fields between the atoms (without a sample's shape). Half the change in each element's spin–orbit energy is V +0.0062, Co −0.0335, Ga −0.0015. That splits what two elements cause together equally between them, and would add up to the first part if second order were exact.", "Orbital moments are means over a site's atoms, projected on orthogonalised (Löwdin) atomic orbitals, in second variation, and positive where parallel to the atom's spin.", "The dipolar part is summed over the spin density of the run without spin–orbit coupling. It leaves out each atom's field on itself, taking an atom to be all the points that lie nearest to it. With touching spheres as the atoms, it would be −0.0225 meV per magnetic atom, in place of −0.0216.", "In its projected form, r²SCAN sees the spin density only along the direction that is being tested, so a tilt of the spins away from that direction has no exchange field.", "The finest k-mesh has 1,944 points. The directions' energies are summed on it by tetrahedra, which have no smearing but converge more slowly with the k-mesh. The density, the spin and orbital moments and the elements' shares have a Gaussian smearing of 0.1 eV. The PAW data and the cutoff, of 561 eV, are the defaults of the DFT code."]}, "run_times": {"this_property": ["r²SCAN single point (14 atoms, 243 k-points, spin-polarised): 51 s on 4 vCPUs (Intel Xeon).", "NumPy and SciPy, dipolar sum over the spin density: 14 s on 4 vCPUs (Intel Xeon).", "r²SCAN single point with force-theorem magnetic anisotropy, continued from the converged state (14 atoms, 243 k-points, 1,944-point k-mesh for the non-self-consistent bands, spin-polarised): 9.9 min on 4 vCPUs (Intel Xeon).", "Together these used 44 vCPU-minutes."]}}